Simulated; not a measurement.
{"film": "amorphous HfAl₂O₅", "gas": "H₂O", "method": "Plane-wave PAW DFT in VASP 6.6.1, at Γ, in fixed periodic cells with one neutral molecule or atom of the gas. The learned potential PET-MAD-S 1.6, with D3, proposed the sites and paths, and chose the optimiser's steps. Any structure here was then relaxed on r²SCAN+rVV10's own forces, with a cutoff of 400 eV and VASP's standard PAW datasets for most non-metals. Those settings also gave the vibrations, and leave multiple bonds such as N₂'s about 1% too long. Energies are single points at those structures, with more accurate datasets and a cutoff of 600 eV, in r²SCAN+rVV10, rev-vdW-DF2, PBE0-D3(BJ) and r²SCAN. The last lacks long-range dispersion, and any of them may prefer another site or path than the first's. Spin is assumed to be absent. Energies have no zero-point or thermal term, unless they say so.", "cells": "The film is modelled by 6 periodic cells, with no surface, which were chosen from 8 for a low energy and a wide gap. First the learned potential PET-MAD-S 1.6 quenched them from the melt at a median of about 70 K/ps, with springs to keep hot anions from pairing. r²SCAN, in an earlier build of our DFT code, then aged each by keeping whichever of over 100 local disturbances lowered it, and r²SCAN+rVV10 relaxed it to zero stress. This case tried 5 of them, with their atoms relaxed again in VASP.", "check_against_measurements": "This case has no verdict of its own. r²SCAN+rVV10's medians, with zero-point energy, were compared with measurements by marks that were set beforehand. For He, Ne, H₂, O₂, Ar and N₂ in plain, melt-quenched amorphous SiO₂ they're 0.07 eV from silica glass's heats of solution on average, and five bind too strongly. That passes the mark of 0.1 eV, but is 64% of their mean size, so it shows little more than that they're small. SiO₂ of ordinary density that was built by bond switching does the same.", "known_errors": "These are in r²SCAN+rVV10, with percentages of the values' mean size. A case's cells scatter by 0.12 eV (33%) on average, as a standard deviation, so a median of five is itself rough. In cells of 22 films, nearly all of light elements, eight k-points, relaxing at the final settings, or single points in a second code (our DFT code) each moved the value by at most 0.006 eV (under 2%) on average, as did eight copies of the cell with one molecule, in the learned potential. A harder search from another seed found a site more than 0.05 eV lower in 1 of 30 cells, by 0.38 eV (57% of that one).", "film_alone": {"atoms_in_a_cell": {"Al": 28, "Hf": 14, "O": 70}, "density_g_per_cm3": 5.81, "median_gap_at_Γ_eV": {"r²SCAN+rVV10": 4.54, "rev-vdW-DF2": 3.98, "PBE0-D3(BJ)": 6.43, "r²SCAN": 4.63}}, "definitions": "A cell's energy of solution is that of moving one molecule or atom from the vacuum to the lowest site found in that cell, and is negative where it binds. The gas has to stay whole, with no new covalent bond, though it may bind to a metal's ion, and H₂O, NH₃, HF and H₂ to any cation. The potential relaxed it from dozens of starts in each cell, and r²SCAN+rVV10 from the lowest few of those. A real film also has rare sites that cells so small lack, which could hold the first of a gas more tightly. The gas's vibrations are harmonic, with the film held. One whose force constant is negative or under 0.05 eV/Å² is listed as soft, and is raised to that wherever it's used. The film's strain energy is that of its atoms as they stand, with the gas taken away, minus the relaxed film's. Two of the film's atoms count as bonded up to 0.33 Å beyond their covalent radii's sum, but not a metal to a metal, Si or Ge, nor two cations that only share an edge. A bond is listed as broken or made only if their distance also changes by more than 0.5 Å.", "cells_with_a_value": 5, "doubts": ["Some of these results are doubtful; see the notes after them."], "free_gas_in_r²SCAN+rVV10": {"bonds_Å": [0.964, 0.965], "wavenumbers_per_cm": [1610, 3790, 3910]}, "median_energy_of_solution_eV": {"r²SCAN+rVV10": -0.56, "rev-vdW-DF2": -0.31, "PBE0-D3(BJ)": -0.48, "r²SCAN": -0.29}, "methods_with_dispersion_agree": {"on_the_sign": true, "spread_eV": 0.25, "as_a_percent_of_r²SCAN+rVV10's": 45}, "r²SCAN+rVV10's_median_with_the_gas's_zero-point_energy_eV": -0.48, "by_cell": {"cell 1": {"energy_above_the_free_gas_eV": {"r²SCAN+rVV10": -0.82, "rev-vdW-DF2": -0.62, "PBE0-D3(BJ)": -0.66, "r²SCAN": -0.52}, "r²SCAN+rVV10": {"zero-point_energy_above_the_free_gas's_eV": 0.09, "gas's_wavenumbers_per_cm": [310, 340, 460, 920, 990, 1190, 1530, 1650, 3400], "gas's_bonds_Å": [0.985, 1.09], "nearest_contacts_Å": "H···O 1.38, H···O 1.90, O···Hf 2.26, O···Hf 2.40, H···O 2.47, H···Al 2.51", "gas's_Bader_charge": -0.01, "from_its_centre_to_the_untouched_film's_nearest_atom_Å": 0.94, "film's_largest_move_Å": "O 1.87", "film's_strain_energy_eV": 1.65, "film's_bonds_changed": {"broken": {"Al–O": 3, "Hf–O": 2}, "made": {"Al–O": 3, "Hf–O": 2}}, "gas's_atoms_from_its_centre_Å": "O 0.00 -0.06 -0.03; H 0.86 0.41 0.06; H -0.80 0.50 0.45", "film's_atoms_within_4_Å_of_that_centre": "Hf -0.75 -1.03 -1.93; O -1.76 1.21 1.16; Hf 0.59 -2.14 1.00; O 0.01 -0.81 2.54; O -1.22 -2.38 -0.15; O 0.77 0.28 -2.56; O 0.93 -2.21 -1.33; O -2.43 -0.19 -1.40; O 2.45 1.43 -0.03; O 2.46 -1.42 0.47; O 0.96 1.79 2.48; Al -0.73 2.40 2.09; Hf 1.65 2.09 -1.96; O -0.04 3.28 0.62; O -0.30 2.74 -2.00; Al -2.36 0.22 2.71; Al 1.05 0.27 3.44; O -2.48 -1.55 2.27; Al -2.59 -2.62 0.93; Hf 2.02 3.16 1.08; Al -1.20 3.68 -0.88"}}, "cell 2": {"energy_above_the_free_gas_eV": {"r²SCAN+rVV10": -0.48, "rev-vdW-DF2": -0.31, "PBE0-D3(BJ)": -0.39, "r²SCAN": -0.2}, "r²SCAN+rVV10": {"zero-point_energy_above_the_free_gas's_eV": 0.12, "gas's_wavenumbers_per_cm": [250, 370, 530, 730, 870, 1090, 1650, 2620, 3150], "gas's_bonds_Å": [1.0, 1.026], "nearest_contacts_Å": "H···O 1.44, H···O 1.76, O···Al 1.96, O···Al 2.36, O···O 2.42, H···O 2.42", "gas's_Bader_charge": -0.11, "from_its_centre_to_the_untouched_film's_nearest_atom_Å": 2.27, "film's_largest_move_Å": "Al 0.26", "film's_strain_energy_eV": 1.13, "film's_bonds_changed": "none", "gas's_atoms_from_its_centre_Å": "O -0.07 -0.02 0.01; H 0.81 -0.54 0.00; H 0.31 0.88 -0.17", "film's_atoms_within_4_Å_of_that_centre": "Al -1.33 -0.82 1.28; O 2.20 -0.86 0.20; Al -1.73 -0.42 -1.63; O -2.47 -0.30 -0.04; O 0.18 -1.29 2.23; O 1.71 1.85 -0.65; O -1.28 1.27 -1.95; O -0.65 -1.73 -1.98; O -1.48 1.85 1.45; O 1.63 1.10 2.28; Al 2.92 0.58 -0.65; Al 1.97 -0.78 2.20; Al 0.11 2.08 2.38; O -1.75 -2.58 1.09; Hf -2.20 2.53 -0.44; Al 2.16 -2.64 0.04; O 0.52 -3.38 0.06; O -2.37 -0.43 2.67; Al -0.14 1.66 -3.23; O 0.96 0.25 -3.59; O -0.63 3.69 -0.44; Al 0.56 -1.73 -3.33; Hf 0.00 -3.34 2.02; O 2.04 -2.23 -2.47; O 3.21 0.28 -2.32"}}, "cell 3": {"energy_above_the_free_gas_eV": {"r²SCAN+rVV10": -0.47, "rev-vdW-DF2": -0.16, "PBE0-D3(BJ)": -0.44, "r²SCAN": -0.19}, "r²SCAN+rVV10": {"zero-point_energy_above_the_free_gas's_eV": 0.12, "gas's_wavenumbers_per_cm": [290, 370, 440, 730, 890, 1190, 1540, 2130, 3640], "gas's_bonds_Å": [0.974, 1.053], "nearest_contacts_Å": "H···O 1.38, H···O 1.99, H···O 2.10, O···Hf 2.20, H···O 2.30, H···O 2.40", "gas's_Bader_charge": -0.05, "from_its_centre_to_the_untouched_film's_nearest_atom_Å": 2.1, "film's_largest_move_Å": "Al 0.42", "film's_strain_energy_eV": 0.73, "film's_bonds_changed": {"broken": {"Al–O": 1}}, "gas's_atoms_from_its_centre_Å": "O 0.00 0.03 -0.06; H -0.65 0.17 0.76; H 0.61 -0.68 0.20", "film's_atoms_within_4_Å_of_that_centre": "Hf 0.99 2.00 -0.16; O -1.46 0.44 1.83; O 2.46 0.63 0.60; O -1.15 2.37 -0.04; O 1.13 -1.44 1.97; O 0.19 1.81 -2.01; O -0.77 -2.08 -1.64; O 1.54 -0.39 -2.40; O 0.73 2.05 1.91; O 2.10 -1.96 -0.55; Al -2.02 -2.19 -0.41; Al -1.58 2.03 -1.74; O -2.96 -0.69 -0.65; Al 1.00 -2.13 -2.10; Al -0.16 0.85 3.03; O -1.79 -2.26 1.44; Al -0.46 -1.93 2.59; Hf -3.13 0.76 0.82; Al 2.59 -0.16 2.19; Hf 3.27 -0.24 -1.31; Al 0.71 0.84 -3.42; Al 2.22 -2.63 1.11; O 2.88 1.93 -1.19; O -2.09 0.92 -3.02; O -3.40 1.74 -1.05"}}, "cell 4": {"energy_above_the_free_gas_eV": {"r²SCAN+rVV10": -0.56, "rev-vdW-DF2": -0.3, "PBE0-D3(BJ)": -0.48, "r²SCAN": -0.29}, "r²SCAN+rVV10": {"zero-point_energy_above_the_free_gas's_eV": 0.08, "gas's_wavenumbers_per_cm": [310, 360, 530, 850, 1080, 1230, 1270, 1720, 3280], "gas's_bonds_Å": [0.991, 1.109], "nearest_contacts_Å": "H···O 1.36, H···O 1.77, H···Al 2.21, O···Hf 2.23, H···O 2.26, H···O 2.30", "gas's_Bader_charge": -0.08, "from_its_centre_to_the_untouched_film's_nearest_atom_Å": 2.26, "film's_largest_move_Å": "O 0.32", "film's_strain_energy_eV": 0.99, "film's_bonds_changed": "none", "gas's_atoms_from_its_centre_Å": "O 0.05 0.02 0.05; H -0.80 -0.69 0.06; H -0.02 0.43 -0.84", "film's_atoms_within_4_Å_of_that_centre": "Hf 2.18 -0.62 0.24; O -1.79 -1.52 -0.36; Hf 0.18 1.90 1.60; O 1.67 0.52 1.87; O 0.97 2.39 -0.28; O -0.91 1.12 -2.22; Al -1.89 -0.38 -1.85; O -1.86 1.55 1.24; O -0.31 -1.40 -2.34; O -0.23 -2.64 1.13; O 2.25 -0.04 -1.97; Hf -0.19 -2.92 -0.93; O 1.85 -2.41 -0.52; Al -0.04 2.59 -1.71; O -3.19 0.63 -1.02; Al 1.18 -0.88 -3.16; Hf -2.29 -2.38 1.56; O -0.65 0.95 3.49; Al -2.23 0.85 2.79; O 2.52 -1.74 2.11"}}, "cell 5": {"energy_above_the_free_gas_eV": {"r²SCAN+rVV10": -1.06, "rev-vdW-DF2": -0.94, "PBE0-D3(BJ)": -0.91, "r²SCAN": -0.77}, "r²SCAN+rVV10": {"zero-point_energy_above_the_free_gas's_eV": 0.12, "gas's_wavenumbers_per_cm": [180, 370, 480, 850, 880, 1040, 1610, 2780, 3040], "gas's_bonds_Å": [1.003, 1.014], "nearest_contacts_Å": "H···O 1.50, H···O 1.73, O···Al 1.90, O···O 2.42, H···O 2.46, H···O 2.67", "gas's_Bader_charge": -0.08, "from_its_centre_to_the_untouched_film's_nearest_atom_Å": 1.98, "film's_largest_move_Å": "O 0.52", "film's_strain_energy_eV": 1.3, "film's_bonds_changed": "none", "gas's_atoms_from_its_centre_Å": "O -0.06 0.00 0.02; H 0.27 -0.70 -0.63; H 0.68 0.62 0.29", "film's_atoms_within_4_Å_of_that_centre": "Al -1.52 -0.49 1.13; O -1.41 1.47 1.40; O 0.47 -1.76 -1.67; O -0.93 -2.25 0.85; O 1.87 1.77 0.80; Al -1.40 2.40 -0.09; O -0.06 2.72 -1.18; O -1.06 -0.45 2.90; O -2.65 1.49 -0.99; O 2.95 -1.19 -0.41; O 2.25 1.43 -1.80; O -1.04 0.67 -3.06; Al -0.90 1.29 3.06; O 1.69 -2.13 2.16; O -3.33 -0.51 0.86; Hf 2.41 -1.32 -2.24; Hf -0.41 -3.46 -0.87; Al 0.09 -2.84 2.19; Hf 0.72 1.84 -3.04; Hf 1.86 3.33 -0.48; Al 2.86 -2.44 0.78; O 1.25 -0.21 -3.63; Hf -0.55 -1.36 -3.57; O 0.76 1.87 3.30; Hf 2.65 1.50 2.55; O -1.77 -2.68 -2.36"}}}, "notes_on_the_results": {"doubts": ["The gas broke up or bonded to the film in 326 of the learned potential's 832 relaxations to a site. Those runs are left out. Many starts force it into tight places, so that share isn't a likelihood. Such a reaction could hold it more tightly, or carry it through in another form.", "At cell 1's lowest site, the film has settled 0.05 eV below its first form, even with the gas taken out, so that energy counts from the settled film."]}, "run_times": ["r²SCAN+rVV10 relaxation and vibrations of the free gas, in VASP (3 atoms): 507 s on 16 vCPUs (Intel Xeon).", "single points in r²SCAN+rVV10, then rev-vdW-DF2, then r²SCAN, then PBE0-D3(BJ), in VASP, 14 runs (3 to 115 atoms): 158 to 2,718 s each on 16 vCPUs (AMD EPYC, Intel Xeon).", "r²SCAN+rVV10 relaxation of the film alone, in VASP, 10 runs (112 atoms): 220 to 1,388 s each on 16 vCPUs (AMD EPYC, Intel Xeon).", "the search for sites and paths with the learned potential PET-MAD-S 1.6, 5 runs (115 atoms): 1,958 to 5,496 s each on 16 vCPUs (AMD EPYC).", "r²SCAN+rVV10 relaxation of the gas at a site, in VASP, 14 runs (115 atoms): 167 to 349 s each on 16 vCPUs (AMD EPYC, Intel Xeon).", "r²SCAN+rVV10 search for the saddle at a top, in VASP, 24 runs (115 atoms): 373 to 3,065 s each on 16 vCPUs (AMD EPYC, Intel Xeon).", "r²SCAN+rVV10 relaxations from both sides of the highest top, in VASP, 2 runs (115 atoms): 582 to 900 s each on 16 vCPUs (AMD EPYC).", "single points in r²SCAN+rVV10, in VASP, 7 runs (112 atoms): 320 to 453 s each on 16 vCPUs (AMD EPYC, Intel Xeon).", "r²SCAN+rVV10 vibrations of the gas in the held film, in VASP, 7 runs (115 atoms): 986 to 1,518 s each on 16 vCPUs (AMD EPYC)."]}